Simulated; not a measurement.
{"formula": "Ni2PdAs", "space_group": "Cmcm", "property": "relaxed structure and formation energy", "method": {"name": "r²SCAN", "program": "dft", "known_error": "On compounds other than oxides and halides in our tests, it missed measured formation enthalpies by 0.06 eV per atom and volumes by 1.6% on average. Its competing phases and elements may have used any of our builds. Put on one zero, their energies agreed within 0.13 meV per atom in nine of ten, but about one magnetic run in fifty ended in another state."}, "notes": ["A learned potential took the relaxation's first steps, and DFT finished it. No distortion of lower symmetry was looked for, except any that an order of spins or orbitals brings, so the crystal may be unstable against one.", "The hull is built from a list of measured and predicted phases of these elements, in the same method. Most of those were relaxed by a learned potential and then loosely by DFT, which in a few left the potential's cell as it was.", "In our tests the cohesive energies of 22 transition metals missed by 0.4 eV per atom on average, and a compound carries its elements' errors in proportion.", "The states at the Fermi level are averaged over about 0.1 eV.", "Our list of phases has no other structure of this formula, so none was compared."], "values": {"formation_energy_eV_per_atom": -0.241, "energy_above_hull_meV_per_atom": 23, "cohesive_energy_eV_per_atom": 4.31, "band_gap_eV": 0.0, "states_at_fermi_level_per_eV_per_atom": 0.47, "unenhanced_sommerfeld_coefficient_mJ_per_K2_per_mol_of_atoms": 1.1, "density_g_per_cm3": 9.61, "volume_Å3_per_atom": 12.9, "magnetic_order": "none", "dimensions_of_bonding": 3, "is_polar": false, "nearest_neighbours_Å": {"Ni–As": 2.31, "Pd–As": 2.47}, "neighbours": {"Ni": "3 As (1 at 2.31 and 2 at 2.35 Å), 4 Ni (1 at 2.52, 1 at 2.61 and 2 at 2.72 Å) and 5 Pd (4 at 2.79 and 1 at 2.95 Å)", "Pd": "3 As (1 at 2.47 and 2 at 2.59 Å) and 10 Ni (8 at 2.79 and 2 at 2.95 Å)", "As": "6 Ni (2 at 2.31 and 4 at 2.35 Å) and 3 Pd (1 at 2.47 and 2 at 2.59 Å)"}, "shortest_distances_of_other_pairs_Å": {"Pd–Pd": 3.45}, "lowest_mixture_of_other_formulas": [{"formula": "Ni8Pd3As4", "space_group": "Fm-3m", "share_of_atoms": 0.833, "formation_energy_eV_per_atom": -0.267, "structure_is_from": "OQMD"}, {"formula": "Pd3As", "space_group": "I-4", "share_of_atoms": 0.111, "formation_energy_eV_per_atom": -0.368, "structure_is_from": "the Materials Project"}, {"formula": "Ni", "share_of_atoms": 0.056}], "energy_above_that_mixture_meV_per_atom": 23}, "structure": {"cell": {"a": 3.592, "b": 8.679, "c": 6.621}, "sites": [["Ni", "8f", 0, 0.1396, 0.0529], ["Pd", "4c", 0, 0.4441, 0.25], ["As", "4c", 0, 0.7291, 0.25]], "relaxed_in": "r²SCAN", "before_relaxation": {"source": "a calculated one from the Alexandria database", "space_group": "Cmcm", "cell": {"a": 3.615, "b": 8.768, "c": 6.722}, "sites": [["Ni", "8f", 0, 0.1397, 0.0526], ["Pd", "4c", 0, 0.444, 0.25], ["As", "4c", 0, 0.7296, 0.25]]}}, "notes_on_the_results": {"notes": ["Through its 3 As, Ni shares edges with 3 Ni and 1 Pd, and corners with 9 Ni (Ni–As–Ni 100 to 141°) and 7 Pd. Through its 3 As, Pd shares edges with 2 Ni, and corners with 14 Ni and 6 Pd (Pd–As–Pd 88 to 136°).", "The formation energy is relative to ferromagnetic fcc Ni, fcc Pd (ferromagnetic in r²SCAN, unlike the real metal; the moments lower that metal by about 10 meV per Pd atom) and black As (not its usual form).", "The relaxed crystal is itself among the listed phases, one built by analogy with a form of Ni₂PdP.", "No lower state came from starting with parallel spins."]}, "run_times": {"relaxation_and_ground_state": ["The learned potential PET-OMat, first guess at the structure, which DFT may not use (8 atoms): 11 s on 4 vCPUs (AMD EPYC).", "r²SCAN single point, 5 runs (8 atoms): from 9 s (288 k-points, light settings) to 23 s (800 k-points) on 4 vCPUs (AMD EPYC), summing to 72 s.", "r²SCAN relaxation, 2 runs (8 atoms): 11 s (432 k-points, 7 steps) and 13 s (800 k-points, 5 steps) on 16 vCPUs (AMD EPYC).", "r²SCAN single point with band energies (8 atoms, 480 k-points, bands at 355 k-points): 13 s on 16 vCPUs (AMD EPYC).", "Together these used 15 vCPU-minutes."]}}